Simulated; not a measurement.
{"formula": "MnPd7Te2", "space_group": "I4/mmm", "property": "optical response and colour of a metal", "method": {"name": "r²SCAN", "program": "dft", "known_error": "In our tests on 21 metals, its reflectance near 633 nm missed the measured one by 4 percentage points in the median, but by 19 to 28 in copper, TiN and AuAl₂, and in an earlier test by 38 in VN."}, "notes": ["The spectrum is that of independent particles, without local fields or spin–orbit coupling. The free electrons' damping isn't calculated, but taken as 0.1 eV. The transitions between bands are smeared by 0.1 eV, and their lifetimes, which would smooth peaks and dips, are left out.", "A reflectance is a flat surface's at normal incidence, and the colour is that of its mirror reflection in daylight. They and ε are means over polarisations. The film is free-standing and has that mean ε, and the sunlight is AM1.5G. The sphere is far smaller than the wavelength, and a value for a range is a mean over photon energy.", "These are the figures of the magnetic order that is given, and can change much with that order. The plasma energy and colour can be far off if the moments are false.", "The lowest plasmon is taken as the first energy at which ε₁ rises through zero with an ε₂ under 2, or under 5 if that zero is sharp.", "The remaining notes are on the crystal's structure and ground state.", "r²SCAN can give a metal moments that are too large, or that the real one lacks, and can choose the wrong order."], "caution": "The crystal's structure or ground state is in some doubt; see the notes after the results.", "values": {"unscreened_plasma_energy_of_free_electrons_eV": 3.65, "least_unscreened_plasma_energy_over_polarisations_eV": 3.49, "polarisation_of_plasmon_and_onset": "along c", "lowest_plasmon_eV": null, "interband_onset_eV": null, "reflectance_percent": {"450 nm": 55, "550 nm": 61, "633 nm": 61, "650 nm": 62}, "permittivity_at_633_nm": {"ε1": -6.1, "ε2": 25}, "interband_ε2": {"0.5 eV": 49, "0.75 eV": 44, "1 eV": 41, "1.25 eV": 34, "1.5 eV": 33, "2 eV": 24, "3 eV": 11, "5 eV": 4.6}, "plasmonic_quality_−ε1/ε2_at_633_nm": 0.25, "colour_CIELAB": {"L*": 82, "a*": -1, "b*": 5, "C*": 5}, "sunlight_absorbed_by_an_opaque_piece_percent": 39, "daylight_through_a_10_nm_film_percent": 21, "width_of_hyperbolic_range_eV": 0.0, "absorption_of_a_small_sphere_in_water_um2_per_um3": {"400 to 700 nm": 17, "700 to 1350 nm": 4.2}, "mean_interband_ε2_from_800_to_2500_nm": 40}, "structure": {"cell": {"a": 3.998, "c": 22.26}, "sites": [["Mn", "2a", 0, 0, 0], ["Pd", "2b", 0, 0, 0.5], ["Pd", "4d", 0, 0.5, 0.25], ["Pd", "8g", 0, 0.5, 0.0857], ["Te", "4e", 0, 0, 0.3345]], "relaxed_in": "r²SCAN", "starting_structure": "a calculated one from the Alexandria database"}, "ground_state": {"method": "r²SCAN", "program": "dft", "energy_above_hull_meV_per_atom": 43, "magnetic_order": "ferromagnetic", "kind_of_order_is_decided_in_this_method": false}, "notes_on_the_results": {"notes": ["The free electrons' plasma energy is 3.65 eV (3.5 across c and 4.0 along c). The plasmon is given for light polarised along c, where the crystal conducts best. That polarisation's ε₁ first rises through zero at 1.19 eV, but with an ε₂ of 34 that is too damped to count as a plasmon. That polarisation has no plasmon up to 24 eV.", "For light polarised along c, the ε₂ of the transitions between bands is already over 1 at 0.3 eV, the lowest energy that is looked at, so no onset is given.", "At 633 nm, depending on the polarisation, it reflects 59% across c and 66% along c, a contrast of 7 points.", "The absorption of a small sphere of it in water has no strong, clear peak between 0.5 and 5 eV, but rises to 94 μm² per μm³ by 5 eV. The sphere's plasmon needs ε₁ near −3.5 and a small ε₂.", "From 6.83 eV to 8 eV, the highest that is looked at, ε₁ is negative for one polarisation and positive for another, and that is the widest of several such stretches. But to count as hyperbolic it has to be larger in size than ε₂ in both, and no such range is 0.05 eV wide. Within that stretch it comes nearest at 7.44 eV, where ε is 0.41 + 3.5i across c and −0.52 + 4.1i along c.", "The remaining notes are on the crystal's structure and ground state.", "The magnetic order is undecided, since the lowest states are too close to rank with confidence.", "A non-collinear magnetic order, of which none was calculated, is likely to be lower."]}, "run_times": {"this_property": ["r²SCAN single point with independent-particle optics (10 atoms, 1,152 k-points, 184 bands, k·p interpolation between the k-points, spin-polarised): 2.8 min on 16 vCPUs (AMD EPYC)."]}}